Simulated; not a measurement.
{"formula": "TaOBr2", "space_group": "C2/m", "property": "spin–orbit splittings at the band edges", "method": {"name": "r²SCAN with spin–orbit coupling", "program": "dft", "known_error": "In our tests on 11 semiconductors with no atom heavier than tellurium, r²SCAN's split-off energies were typically 5% under the measured ones (in Carrier and Wei, arXiv:cond-mat/0403409), while its gaps are usually too narrow, and its spin splittings have had only one test against measurement (Sakano et al., arXiv:1205.3005)."}, "notes": ["The bands, and so the gap, were made self-consistent with spin–orbit coupling, with no atom moved.", "The crystal has an inversion, which with time reversal keeps every level twofold, so no band's spins are split.", "Coordinates of k are in the reciprocal axes of the conventional cell.", "The remaining notes are on the crystal's structure and ground state.", "The gap of a halide in r²SCAN+rVV10 is typically 25 to 35% too narrow, by our tests."], "caution": "The crystal's structure or ground state is in some doubt; see the notes after the results.", "values": {"r²SCAN_gap_without_the_coupling_eV": 1.13, "r²SCAN_gap_with_the_coupling_eV": 1.11, "valence_top_at": "near k = (1, 0.33, 0)", "conduction_bottom_at": "zone-boundary point k = (1, 0, −0.5)", "valence_spin_splitting_meV": 0, "valence_spin_splitting_coefficient_α_eV_Å": 0, "conduction_spin_splitting_meV": 0, "conduction_spin_splitting_coefficient_α_eV_Å": 0}, "structure": {"cell": {"a": 14.044, "b": 3.837, "c": 6.953, "beta": 105.26}, "sites": [["Ta", "4i", -0.0003, 0, 0.2128], ["O", "4i", 0.499, 0, 0.2234], ["Br", "4i", 0.1315, 0, 0.5688], ["Br", "4i", 0.1556, 0, 0.0843]], "relaxed_in": "r²SCAN+rVV10", "starting_structure": "a calculated one from the Open Quantum Materials Database"}, "ground_state": {"method": "r²SCAN+rVV10", "program": "dft", "energy_above_hull_meV_per_atom": 0, "magnetic_order": "none"}, "notes_on_the_results": {"notes": ["Without the coupling, neither edge is a threefold level that lies clear of the other bands, so no split-off energy is given.", "The remaining notes are on the crystal's structure and ground state.", "Learned potentials relaxed some other structures of this formula and put them higher, and DFT didn't calculate them, so one may still be lower."]}, "run_times": {"this_property": ["r²SCAN single point, 2 runs (8 atoms): 8 s (60 k-points) and 16 s (240 k-points) on 4 vCPUs (Intel Xeon).", "r²SCAN single point with band energies, 2 runs (8 atoms, 60 k-points): 12 s (bands at 29 k-points) and 19 s (bands at 87 k-points) on 4 vCPUs (Intel Xeon).", "r²SCAN+SOC single point with band energies (8 atoms, 60 k-points, with a search for the band edges over many further k-points): 7 s on 16 vCPUs (AMD EPYC).", "Together these used 5.5 vCPU-minutes."]}}